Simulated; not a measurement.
{"material": "amorphous SiO₂/largely crystalline HfO₂ with an oxide layer of 75% In and 25% V", "family": "dipole layers between amorphous silica and largely crystalline hafnia", "design": {"dopant": "In", "codopant": "V", "share": 25}, "added_cations_1e14_per_cm2": {"In": 5.44, "V": 1.81}, "method": "Learned potentials made this structure. NEP89 quenched the two films, and PET-MAD relaxed them, and then, with every mass set to 25 u, melted the middle of the stack at 5000 K, held it at 3200 K for 4.5 ps, cooled it to 1400 K in 9 ps and then to 100 K, and relaxed it. r²SCAN at 500 eV (PAW, Γ point, dipole correction) then relaxed it for up to 12 steps, towards 0.12 eV/Å. Atoms tagged 0 stayed where the potentials put them, and those tagged 2 moved as one body. The undoped stacks' and crystalline oxides' values were calculated beforehand in the DFT code, with the same PAW files. A threshold shift is the vacuum step of a blank, which is the same stack with a layer of HfO₂, less this stack's.", "check_against_measurements": "This method missed its check: for six elements, differences between mean shifts were 0.32 V off, where 0.25 was allowed and predicting no change gives 0.44. That supports a large change's direction, and not its size. The other quantities are unchecked. No measured shift was compared for In. No measured shift was compared for V.", "limits": "There is no silicon channel, gate metal or fixed charge, and the layer was put at the interface by hand. The potentials have no explicit long-range electrostatics. PET-MAD's energies favour large dipoles more than r²SCAN's do, so it probably exaggerates differences between layers. The slab's free faces can set its gap. The melt's height is fixed by an assumed volume for each oxide, which the added thickness mostly repeats.", "note": "This is one small glass. Its step scatters from glass to glass by 0.6 to 1.2 V, depending on the layer, so only the mean of many is a prediction. A state's shares are as the DFT code divides it among the atoms, and another division would give other shares.", "zero_of_the_shifts": "The blank only adds HfO₂ to HfO₂, which should shift nothing, yet its vacuum step lies 0.26 ± 0.05 V from that of the stack with no layer, for an unknown cause. So the zero of these shifts is unsure by about that much, and those from the blank were mostly more negative than the measured ones. This layer's mean shift is negative from the blank and positive from the stack with no layer, so the calculation doesn't show which way it moves a threshold.", "threshold_shift_of_all_cells_V": {"mean": -0.093, "standard_error": 0.066, "cells": 123, "mean_from_the_stack_with_no_layer": 0.174}, "r2SCAN": {"vacuum_step_hafnia_less_silica_eV": -1.389, "slab_gap_eV": 2.447, "highest_filled_state_shares": {"Si": 0.0, "O": 0.95, "Hf": 0.04, "V": 0.0, "In": 0.01}, "lowest_empty_state_shares": {"Si": 0.01, "O": 0.29, "Hf": 0.0, "V": 0.69, "In": 0.01}, "threshold_shift_V": 0.538, "largest_force_left_eV_per_angstrom": 0.108, "dopants": {"In": {"effective_coordination_number": 4.73, "oxygen_bond_angstrom": 2.121, "share_of_its_oxygens_on_Si": 0.4, "share_of_its_oxygens_on_Hf": 0.56}, "V": {"effective_coordination_number": 3.92, "oxygen_bond_angstrom": 1.7, "share_of_its_oxygens_on_Si": 0.5, "share_of_its_oxygens_on_Hf": 0.12}}, "Si_O_Si_bridges": 40, "oxygens_on_one_Si": 16, "O_O_bonds": 0}, "structure_from_the_learned_potentials": {"cell_angstrom": [10.5, 10.5, 29.0], "elements": "Si O Si O O O O O O Si O O O O Si Si O Si O Si O O O O Si O Si Si O O Si O O Si Si Si O O O Si O Si O O O Si Si Si Si O O O O O O O O O O O Si Si O O Si O O Si O O O O O O O Hf Hf O O Hf O O O Hf O O Hf O Hf O O Hf O Hf O O Hf Hf O O Hf O O Hf O O O O Hf Hf Hf O O O O O Hf O Hf O O O O O O O O Hf Hf O O O Hf Hf Hf O O O O O O Hf Hf O O V O O O In O O In O In O O O O In O O In O V In", "tags": "0001010000110101000111100111100111110110010100100001100100011101111000111121211111212121212121111122121121212222111221222221121112212212122212221111111111111111111111", "positions_angstrom": [[9.522, 5.212, 6.29], [1.116, 10.161, 7.501], [8.882, 2.516, 6.283], [4.404, 9.834, 13.466], [2.77, 6.05, 5.458], [8.99, 3.826, 13.14], [8.828, 3.955, 5.506], [6.67, 3.954, 8.856], [2.35, 8.626, 5.576], [1.227, 9.735, 5.911], [1.21, 4.043, 12.232], [2.663, 6.306, 12.219], [7.623, 1.512, 6.016], [4.148, 8.371, 9.848], [9.323, 7.994, 6.23], [3.476, 4.514, 8.991], [2.025, 3.406, 5.195], [4.542, 7.228, 8.741], [2.175, 1.933, 7.246], [5.842, 10.292, 13.912], [8.354, 0.945, 10.511], [0.162, 1.338, 9.028], [2.401, 9.329, 11.599], [5.944, 7.46, 7.922], [6.15, 8.318, 6.542], [6.766, 0.503, 12.753], [9.32, 7.887, 11.949], [10.434, 8.143, 9.242], [2.713, 0.189, 9.392], [8.635, 5.38, 7.658], [1.447, 2.0, 5.789], [8.28, 9.112, 11.817], [5.92, 2.57, 10.959], [5.831, 7.74, 15.069], [2.543, 4.84, 11.663], [9.824, 1.172, 14.448], [1.71, 0.561, 5.068], [4.19, 3.09, 9.181], [8.71, 6.639, 12.806], [3.375, 7.465, 6.026], [9.518, 6.581, 5.448], [8.169, 0.235, 11.982], [7.717, 8.217, 6.122], [4.519, 5.73, 9.299], [3.365, 7.484, 7.651], [2.111, 4.739, 6.171], [2.683, 9.155, 10.058], [8.258, 4.146, 8.633], [6.875, 0.624, 7.182], [3.033, 4.495, 7.467], [9.944, 7.774, 7.736], [4.54, 7.023, 14.302], [9.361, 0.782, 12.946], [5.924, 9.937, 6.634], [8.842, 2.826, 7.881], [9.85, 9.562, 9.671], [4.935, 7.755, 5.571], [0.576, 4.932, 6.67], [10.242, 9.147, 5.542], [1.533, 8.182, 9.392], [9.24, 0.458, 9.199], [5.739, 2.694, 9.31], [5.98, 1.523, 8.175], [9.784, 7.257, 10.507], [5.412, 3.624, 12.144], [9.01, 4.313, 10.026], [6.672, 8.924, 14.37], [1.67, 0.915, 8.398], [10.326, 1.927, 5.911], [8.086, 10.448, 8.028], [2.283, 4.7, 10.051], [0.291, 5.21, 14.485], [2.887, 3.886, 18.672], [5.846, 3.658, 16.776], [1.445, 4.642, 23.928], [6.851, 2.08, 16.148], [8.45, 6.087, 22.397], [0.026, 3.948, 18.745], [6.863, 9.068, 18.155], [10.188, 7.758, 19.81], [1.536, 6.067, 16.579], [10.124, 1.078, 18.235], [6.693, 2.252, 21.922], [10.071, 2.328, 19.747], [1.438, 2.199, 23.865], [6.688, 6.053, 18.334], [3.194, 3.495, 23.504], [10.098, 6.432, 18.305], [6.695, 3.502, 23.508], [1.469, 1.456, 20.161], [4.948, 9.893, 23.924], [3.383, 2.214, 19.697], [10.192, 7.494, 21.907], [3.159, 7.801, 19.856], [8.426, 8.824, 20.114], [4.876, 8.793, 19.722], [8.498, 10.151, 18.609], [1.442, 5.33, 18.371], [6.698, 10.222, 22.111], [8.451, 9.899, 23.922], [6.656, 2.173, 19.823], [3.198, 4.966, 22.112], [5.025, 8.28, 16.382], [6.66, 7.607, 19.749], [10.195, 10.221, 22.1], [4.969, 6.279, 20.265], [3.193, 2.244, 21.916], [4.208, 5.511, 16.395], [4.948, 0.836, 22.402], [10.198, 8.748, 23.49], [1.446, 0.833, 22.389], [10.187, 2.248, 21.91], [1.465, 8.925, 20.063], [1.434, 6.329, 20.212], [8.432, 6.314, 20.263], [8.446, 2.206, 23.874], [4.948, 6.084, 22.401], [8.198, 3.459, 19.554], [3.2, 8.747, 23.494], [6.708, 7.5, 21.915], [3.202, 7.493, 21.912], [3.2, 10.218, 22.104], [4.942, 4.645, 23.932], [5.762, 3.237, 13.726], [5.005, 1.047, 20.308], [1.448, 7.451, 23.86], [5.191, 3.463, 19.535], [3.086, 7.224, 16.335], [8.594, 5.108, 18.43], [8.458, 7.456, 23.872], [6.697, 4.972, 22.118], [10.124, 9.075, 18.194], [8.446, 0.84, 22.396], [1.447, 6.079, 22.393], [4.872, 5.05, 18.31], [4.941, 2.202, 23.878], [6.977, 1.239, 17.966], [4.953, 7.452, 23.87], [8.447, 4.65, 23.929], [10.197, 4.966, 22.108], [3.322, 6.458, 18.37], [6.703, 8.749, 23.5], [10.194, 3.496, 23.5], [1.449, 9.893, 23.915], [2.806, 8.797, 17.719], [0.13, 3.862, 13.556], [5.764, 0.721, 15.284], [6.157, 5.049, 11.94], [8.42, 0.989, 20.252], [1.409, 10.303, 18.411], [6.826, 6.444, 15.197], [0.44, 2.357, 14.432], [3.365, 8.13, 12.888], [3.806, 3.872, 12.06], [8.13, 5.016, 11.631], [0.136, 10.373, 15.047], [8.597, 1.585, 15.389], [0.064, 8.465, 12.866], [9.827, 7.824, 15.407], [8.887, 5.991, 15.034], [8.541, 4.638, 16.522], [3.362, 0.854, 18.204], [4.843, 9.824, 17.85], [2.045, 8.251, 14.779], [0.397, 8.722, 14.539], [5.419, 4.841, 14.937]]}, "structure_after_r2SCAN": {"cell_angstrom": [10.5, 10.5, 29.0], "elements": "Si O Si O O O O O O Si O O O O Si Si O Si O Si O O O O Si O Si Si O O Si O O Si Si Si O O O Si O Si O O O Si Si Si Si O O O O O O O O O O O Si Si O O Si O O Si O O O O O O O Hf Hf O O Hf O O O Hf O O Hf O Hf O O Hf O Hf O O Hf Hf O O Hf O O Hf O O O O Hf Hf Hf O O O O O Hf O Hf O O O O O O O O Hf Hf O O O Hf Hf Hf O O O O O O Hf Hf O O V O O O In O O In O In O O O O In O O In O V In", "tags": "0001010000110101000111100111100111110110010100100001100100011101111000111121211111212121212121111122121121212222111221222221121112212212122212221111111111111111111111", "positions_angstrom": [[9.522, 5.212, 6.29], [1.116, 10.161, 7.501], [8.882, 2.516, 6.283], [4.613, 9.541, 13.214], [2.77, 6.05, 5.458], [9.01, 3.618, 13.149], [8.828, 3.955, 5.506], [6.67, 3.954, 8.856], [2.35, 8.626, 5.576], [1.227, 9.735, 5.911], [1.202, 3.745, 12.099], [2.646, 6.06, 12.252], [7.623, 1.512, 6.016], [4.159, 8.357, 9.859], [9.323, 7.994, 6.23], [3.489, 4.503, 8.98], [2.025, 3.406, 5.195], [4.542, 7.228, 8.741], [2.175, 1.933, 7.246], [5.997, 9.966, 13.82], [8.404, 0.858, 10.536], [0.161, 1.33, 9.021], [2.407, 9.205, 11.62], [5.944, 7.46, 7.922], [6.15, 8.318, 6.542], [6.964, 0.337, 12.819], [9.394, 7.701, 11.894], [10.473, 8.113, 9.225], [2.695, 0.185, 9.42], [8.635, 5.38, 7.658], [1.447, 2.0, 5.789], [8.38, 8.949, 11.77], [5.954, 2.434, 10.904], [6.011, 7.402, 14.888], [2.53, 4.616, 11.638], [10.031, 0.907, 14.386], [1.71, 0.561, 5.068], [4.212, 3.088, 9.172], [8.775, 6.452, 12.724], [3.375, 7.465, 6.026], [9.518, 6.581, 5.448], [8.319, 0.066, 11.969], [7.717, 8.217, 6.122], [4.52, 5.729, 9.307], [3.365, 7.484, 7.651], [2.111, 4.739, 6.171], [2.687, 9.144, 10.07], [8.258, 4.146, 8.633], [6.875, 0.624, 7.182], [3.033, 4.495, 7.467], [9.944, 7.774, 7.736], [4.677, 6.761, 14.147], [9.585, 0.558, 12.868], [5.924, 9.937, 6.634], [8.842, 2.826, 7.881], [9.887, 9.527, 9.652], [4.935, 7.755, 5.571], [0.576, 4.932, 6.67], [10.242, 9.147, 5.542], [1.572, 8.172, 9.358], [9.261, 0.419, 9.195], [5.75, 2.68, 9.288], [5.98, 1.523, 8.175], [9.872, 7.163, 10.436], [5.358, 3.284, 12.183], [8.983, 4.292, 10.042], [6.844, 8.594, 14.199], [1.67, 0.915, 8.398], [10.326, 1.927, 5.911], [8.086, 10.448, 8.028], [2.288, 4.621, 10.026], [0.451, 5.021, 14.289], [3.192, 3.507, 18.454], [6.15, 3.311, 16.626], [1.746, 4.238, 23.701], [6.982, 1.657, 15.987], [8.752, 5.683, 22.171], [0.318, 3.563, 18.552], [7.168, 8.66, 17.924], [10.49, 7.37, 19.591], [1.826, 5.65, 16.344], [10.394, 0.706, 17.999], [6.995, 1.847, 21.695], [10.352, 1.93, 19.522], [1.74, 1.795, 23.638], [6.989, 5.677, 18.13], [3.495, 3.09, 23.277], [10.397, 6.053, 18.083], [6.996, 3.097, 23.282], [1.763, 1.061, 19.932], [5.25, 9.489, 23.698], [3.679, 1.828, 19.475], [10.493, 7.09, 21.68], [3.437, 7.437, 19.635], [8.716, 8.427, 19.892], [5.168, 8.407, 19.48], [8.78, 9.752, 18.396], [1.737, 4.933, 18.149], [7.0, 9.817, 21.884], [8.752, 9.495, 23.695], [6.938, 1.792, 19.62], [3.5, 4.561, 21.886], [5.276, 7.897, 16.244], [6.949, 7.221, 19.517], [10.496, 9.816, 21.874], [5.26, 5.888, 20.034], [3.494, 1.84, 21.69], [4.497, 5.149, 16.2], [5.25, 0.432, 22.175], [10.499, 8.344, 23.264], [1.747, 0.429, 22.163], [10.488, 1.844, 21.684], [1.754, 8.559, 19.856], [1.731, 5.944, 19.991], [8.742, 5.918, 20.044], [8.748, 1.802, 23.647], [5.25, 5.68, 22.174], [8.49, 3.053, 19.326], [3.501, 8.342, 23.268], [7.01, 7.095, 21.689], [3.503, 7.089, 21.685], [3.501, 9.813, 21.877], [5.244, 4.241, 23.706], [5.652, 2.703, 13.69], [5.294, 0.651, 20.083], [1.749, 7.047, 23.633], [5.476, 3.078, 19.337], [3.338, 6.855, 16.131], [8.896, 4.723, 18.246], [8.759, 7.051, 23.646], [6.998, 4.568, 21.892], [10.418, 8.696, 17.992], [8.747, 0.436, 22.169], [1.748, 5.675, 22.167], [5.151, 4.68, 18.122], [5.242, 1.798, 23.651], [7.186, 0.828, 17.784], [5.254, 7.048, 23.644], [8.749, 4.246, 23.702], [10.498, 4.562, 21.881], [3.588, 6.088, 18.154], [7.004, 8.345, 23.274], [10.495, 3.091, 23.273], [1.75, 9.489, 23.688], [3.058, 8.428, 17.516], [0.183, 3.629, 13.474], [5.828, 0.239, 15.284], [6.14, 4.736, 12.285], [8.711, 0.593, 20.026], [1.693, 9.938, 18.178], [7.016, 6.116, 14.985], [0.545, 2.177, 14.411], [3.467, 7.889, 12.75], [3.786, 3.628, 12.004], [8.071, 4.792, 11.695], [0.405, 10.138, 14.956], [8.752, 1.182, 15.303], [0.153, 8.234, 12.818], [10.012, 7.609, 15.36], [9.082, 5.787, 14.955], [8.837, 4.327, 16.323], [3.655, 0.497, 17.974], [5.148, 9.49, 17.625], [2.219, 7.972, 14.656], [0.587, 8.472, 14.46], [5.701, 4.473, 14.75]]}, "run_times": ["melt and quench of 2 cells with the learned potential PET-MAD, 64 runs (166 atoms): 2,128 to 5,548 s each on 4 vCPUs (AMD EPYC, Intel Xeon).", "r²SCAN relaxation, 127 runs (166 atoms): 118 to 1,987 s each on 16 vCPUs (AMD EPYC, Intel Xeon).", "HSE06 single point, 4 runs (166 atoms): 522 to 996 s each on 16 vCPUs (AMD EPYC, Intel Xeon)."]}